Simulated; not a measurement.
{"formula": "Zr2RuPtBi2", "space_group": "I-42d", "property": "orbital make-up of the electronic states", "method": {"name": "r²SCAN, with Löwdin's projections of the states", "program": "our DFT code", "known_error": "In our tests on 61 crystals, our DFT code and VASP agreed within 0.05 eV on a centre and 1 point on a share nine times in ten, but another choice of orbitals often changes a share by 10 to 60% of itself, and typically moves a centre by 0.1 eV, or by 0.3 for an early metal's d and 0.7 for a metal's p."}, "notes": ["Our DFT code projects the states on free atoms' orbitals, made orthogonal by Löwdin's method, and our own script averages over energy, so counts and shares are approximate.", "A shell's centre is the mean energy of the middle 80% of its filled states, over all its element's atoms, and its marks are the means around their 10% and 90% points. Its count includes its share of the bonds, so a formally empty shell has one too.", "Energies are from the valence-band top, and states are counted down to −12 eV, or −17 for Zr 4d, Bi 6s and Bi 6p. A shell may have gaps between its marks, so its centre is a mean and needn't be a level. Weight in a distant band can pull a mark far out, and the centre too.", "The shares of the highest filled and the lowest empty state are means over any states that are degenerate with them. Those within 0.3 eV can differ, since a flatter band nearby can outweigh that state.", "The rest of the states lies in shells that aren't named, such as most elements' outer s, or in no orbital, as between the atoms. At the lowest empty state it is so large that the named shells are a poor description. Most metals' empty p shells aren't projected on, so their neighbours' counts and shares take in part of that weight.", "These states are calculated without spin–orbit coupling, which would split Bi 6p and Pt 5d."], "caution": "The crystal's structure or ground state is in some doubt; see the notes after the results.", "values": {"filled_shells": {"Zr 4d": {"electrons_per_atom": 3.0, "centre_eV": -1.98, "lower_mark_eV": -5.5, "upper_mark_eV": -0.3}, "Ru 4d": {"electrons_per_atom": 7.6, "centre_eV": -1.78, "lower_mark_eV": -3.5, "upper_mark_eV": -0.5}, "Pt 5d": {"electrons_per_atom": 8.9, "centre_eV": -3.86, "lower_mark_eV": -4.9, "upper_mark_eV": -2.3}, "Bi 6s": {"electrons_per_atom": 1.6, "centre_eV": -11.45, "lower_mark_eV": -11.8, "upper_mark_eV": -8.0}, "Bi 6p": {"electrons_per_atom": 3.5, "centre_eV": -3.22, "lower_mark_eV": -5.3, "upper_mark_eV": -0.7}}, "shares_within_0.3_eV_of_the_valence_band_top_percent": {"Zr 4d": 48, "Ru 4d": 28, "Bi 6p": 15, "Pt 5d": 2, "the rest": 7}, "shares_within_0.3_eV_of_the_conduction_band_bottom_percent": {"Bi 6s": 32, "Zr 4d": 16, "Bi 6p": 5, "Ru 4d": 4, "Pt 5d": 3, "the rest": 39}, "shares_of_the_highest_filled_state_percent": {"Zr 4d": 85, "Bi 6p": 8, "the rest": 6}, "shares_of_the_lowest_empty_state_percent": {"Bi 6s": 43, "Bi 6p": 6, "Ru 4d": 1, "the rest": 50}}, "structure": {"cell": {"a": 6.461, "c": 12.878}, "sites": [["Zr", "8d", 0.2462, 0.25, 0.125], ["Ru", "4a", 0, 0, 0], ["Pt", "4b", 0, 0, 0.5], ["Bi", "8d", 0.7591, 0.25, 0.125]], "relaxed_in": "r²SCAN", "starting_structure": "a calculated one from the Open Quantum Materials Database"}, "ground_state": {"method": "r²SCAN", "program": "our DFT code", "energy_above_hull_meV_per_atom": 0, "magnetic_order": "none"}, "notes_on_the_results": {"notes": ["The remaining notes are on the crystal's structure and ground state.", "Spin–orbit coupling narrows the gap in r²SCAN little, if at all. In our tests on such compounds of Pb, Bi or Po, that gap was typically 20 to 30% narrower than HSE06's, which may itself be too wide."]}, "run_times": {"this_property": ["Our DFT code, r²SCAN single point with density of states (12 atoms, 5×5×5 k-mesh, 10×10×10 k-mesh for the density of states): 33 s on 16 vCPUs (AMD EPYC)."]}}